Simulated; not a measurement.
{"material": "amorphous Hf₅₄La₂₄Al₁₁Ti₁₁ oxide", "nominal_atomic_percent": {"Al": 3.89, "Hf": 19.12, "La": 8.5, "O": 64.6, "Ti": 3.89}, "how_its_cells_were_made": "The learned potential PET-MAD-S 1.6 cooled 6 melts of about 99 atoms (starting temperature 4200 to 4500 K) at 92 to 99 K/ps, with its pressure corrected to DFT's, to 45% of their starting temperature, and then to 300 K in a few ps. VASP, in r²SCAN+rVV10 without spin, then relaxed each glass's atoms and volume at 0 K. Springs kept the hot anions from pairing. So fast a quench leaves more disorder than a real glass has, and the composition may really crystallise or unmix.", "cell": "Number 3 of 6. One cell's values scatter about the glass's.", "atoms_in_the_cell": {"Al": 3, "Hf": 19, "La": 9, "O": 64, "Ti": 4}, "structure": {"method": "A learned potential's quench, last relaxed in r²SCAN+rVV10 by our DFT code.", "cubic_cell_side_angstrom": 11.076, "positions_angstrom": {"Al": [[0.59, 7.2, 2.41], [1.6, 1.03, 8.19], [7.81, 10.3, 2.22]], "Hf": [[0.61, 8.96, 0.43], [5.48, 9.51, 0.37], [9.45, 5.47, 7.91], [3.96, 7.32, 6.14], [10.81, 5.13, 10.87], [10.38, 3.0, 4.78], [4.88, 10.58, 5.35], [7.06, 1.46, 10.87], [3.69, 2.49, 6.05], [6.95, 2.8, 6.18], [7.1, 4.3, 0.5], [8.78, 0.19, 5.73], [2.75, 5.2, 4.09], [3.25, 9.51, 8.79], [6.82, 10.55, 8.2], [9.43, 2.21, 8.3], [1.57, 9.97, 5.52], [1.43, 3.06, 2.4], [10.67, 10.63, 3.09]], "La": [[6.01, 5.35, 8.47], [7.67, 8.06, 5.52], [10.73, 8.81, 8.19], [1.87, 5.17, 8.16], [10.37, 1.39, 0.25], [4.2, 2.45, 9.63], [3.54, 6.37, 0.2], [5.27, 2.19, 2.82], [8.3, 7.57, 10.96]], "O": [[1.68, 5.26, 10.47], [10.66, 10.6, 5.17], [1.37, 10.46, 7.48], [3.39, 9.1, 5.41], [6.54, 0.2, 1.38], [4.12, 6.7, 4.01], [9.46, 4.25, 3.64], [10.18, 3.91, 9.22], [10.85, 8.74, 2.6], [1.24, 3.64, 4.34], [7.72, 1.28, 7.34], [8.31, 2.01, 4.83], [10.96, 1.75, 3.2], [3.06, 5.48, 6.11], [1.66, 10.49, 3.58], [7.1, 8.8, 1.64], [5.81, 7.08, 6.68], [10.76, 4.92, 6.22], [9.56, 7.17, 6.76], [0.92, 10.83, 1.2], [3.07, 0.61, 5.81], [8.78, 5.29, 0.31], [8.28, 3.82, 7.42], [6.85, 10.4, 5.99], [1.0, 6.3, 3.85], [2.95, 0.49, 9.18], [9.33, 6.78, 4.26], [4.37, 8.53, 10.06], [5.71, 8.97, 4.29], [1.97, 7.77, 1.44], [2.31, 2.63, 7.61], [9.31, 10.87, 1.54], [6.04, 5.88, 10.95], [7.04, 4.61, 5.26], [3.82, 10.57, 0.72], [3.86, 3.47, 4.33], [8.49, 10.31, 3.88], [4.3, 0.02, 3.36], [10.84, 6.38, 9.06], [0.11, 1.37, 9.04], [8.78, 9.92, 7.38], [0.23, 3.49, 0.91], [8.01, 6.46, 8.81], [4.71, 8.02, 1.52], [10.24, 1.81, 6.49], [1.58, 8.97, 9.81], [6.92, 9.41, 9.9], [10.03, 9.03, 10.41], [4.9, 10.03, 7.5], [5.18, 3.15, 7.28], [5.44, 2.64, 0.61], [8.63, 0.96, 9.71], [5.48, 1.56, 5.3], [2.85, 1.78, 1.94], [6.97, 6.75, 3.47], [6.74, 4.21, 2.53], [8.32, 2.56, 0.83], [3.91, 4.85, 9.23], [2.96, 7.66, 7.82], [6.81, 3.35, 9.77], [5.79, 0.72, 9.43], [0.74, 8.13, 5.85], [10.75, 6.82, 0.93], [2.66, 4.66, 2.14]], "Ti": [[5.48, 7.67, 3.1], [2.87, 11.02, 2.17], [7.83, 5.08, 3.73], [10.74, 6.62, 5.31]]}}, "density": {"method": "The volume that VASP's r²SCAN+rVV10 gave after the learned potential's quench.", "known_error": "It was 4% from the measured density (root mean square) in 45 oxide glasses and dense films.", "g_per_cm3": 7.26}, "thermal_conductivity": {"method": "Calculated by the harmonic theory of Allen and Feldman, in r²SCAN+rVV10 without spin, by our plane-wave PAW DFT code. That relaxed the cell's atoms again at its volume, to 0.003 eV/Å, and found its force constants by perturbation theory, at 500 eV and Γ. They were interpolated to 4×4×4 wavevectors, with the long-ranged forces of the Born charges. A mode's diffusivity sums its couplings to the others by the heat flux, and we gave that sum's delta function a Gaussian's standard deviation of 1.1 meV, which is four spacings of the lower half of the modes. The modes have Bose–Einstein statistics, and the structure is frozen at every temperature. Anharmonicity, the long free paths of sound waves, any electrons' heat and a film's interfaces are left out.", "known_error": "It usually reads low, and it failed its check on films. For about 55 bulk oxide glasses at room temperature, it gave a median 0.8 of the measured value, and 0.65 to 1.1 for eight in ten. About a quarter of those were measured as diffusivities, which we multiplied by our own heat capacities. For 19 oxide and nitride films the median was 0.8 too, but that range was 0.5 to 1.6, and it predicted the changes between one laboratory's films no better than assuming none. In–Zn and In–Ga–Zn oxides read 0.45 to 0.75, and no oxide of Hf or Zr could be checked. Other temperatures are nearly unchecked, and the cold values can be much lower still, as Si₃N₄'s was at 100 K.", "at_300_k_w_per_m_k": 0.763, "along_x_y_and_z_at_300_k_w_per_m_k": [0.812, 0.734, 0.742], "by_temperature_w_per_m_k": {"100 K": 0.398, "150 K": 0.535, "200 K": 0.637, "250 K": 0.71, "300 K": 0.763, "400 K": 0.829, "500 K": 0.866, "600 K": 0.889}}, "dielectric_response": {"method": "Perturbation theory in r²SCAN+rVV10 by our DFT code, on a shifted 2×2×2 mesh, with the ions' part from the harmonic modes at Γ. One soft mode can dominate that part in a cell.", "known_error": "These weren't themselves checked against measurements. In 356 oxide cells both constants were a median 2% above those of a method in VASP, whose static constant erred by about 25% against measured oxides. That one was 1.6 to 1.8 times too high for five of nine films with much La or Zr, and only 0.4 to 0.6 of the four highest measured constants, those of Nb₂O₅, SrTa₂O₆, LaLuO₃ and a bismuth borate.", "electronic_dielectric_constant": 4.14, "static_dielectric_constant": 18.8, "mean_born_charges_e": {"Al": 2.89, "Hf": 4.84, "La": 4.21, "O": -2.45, "Ti": 4.62}}, "run_times": ["r²SCAN+rVV10 relaxation, perturbation theory with a field and Allen–Feldman sums in our DFT code (99 atoms): 772 s on 16 vCPUs (AMD EPYC)."]}